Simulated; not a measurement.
{"formula": "CrP2", "space_group": "C2/m", "property": "pair of antisites", "of": {"defect": "Cr and P on each other's sites", "charge": 0}, "method": {"name": "r²SCAN supercell, relaxed in a fixed cell", "program": "dft", "known_error": "It wasn't checked against measurement; in our tests larger cells changed it by up to 0.52 eV, and may change it by more where the two atoms aren't neighbours or leave their sites."}, "notes": ["Two nearby atoms of unlike elements, from among Cr and P, were exchanged in a supercell of 60 atoms that repeats every 9.7 Å, and all atoms were relaxed in the fixed cell.", "An element's sites are numbered in the order in which the structure lists them.", "The remaining notes are on the crystal's structure and ground state.", "The measured crystal that matches it was made under high pressure, and may be only metastable at normal pressure.", "A real form can lie above another if it is made at high pressure or temperature. DFT can also misrank two forms, as r²SCAN puts rutile above anatase, and hcp Co above bcc.", "r²SCAN puts the magnetic metals Cr, Fe and Co too low in energy beside many of their compounds, so one that has been made can seem unstable, most of all where that element is among its competing phases."], "caution": "The crystal's structure or ground state is in some doubt; see the notes after the results.", "structure": {"cell": {"a": 8.132, "b": 3.008, "c": 7.054, "beta": 119.44}, "sites": [["Cr", "4i", 0.1578, 0, 0.2047], ["P", "4i", 0.1447, 0, 0.5289], ["P", "4i", 0.3985, 0, 0.0963]], "relaxed_in": "r²SCAN", "starting_structure": "a measured one from the Crystallography Open Database"}, "values": {"energy_to_exchange_two_nearby_atoms_eV": 4.54}, "ground_state": {"method": "r²SCAN", "program": "dft", "energy_above_hull_meV_per_atom": 79, "magnetic_order": "none"}, "notes_on_the_results": {"notes": ["The cheapest pair is Cr–P2 (2.39 Å), whose exchange takes 4.54 eV.", "The mean distance to the atoms that were nearest to each site goes from 2.39 to 2.49 Å with P on Cr's site (7 P and 1 Cr, which end at 2.12 to 2.98 Å) and from 2.49 to 2.72 Å with Cr on P2's site (4 P and 4 Cr, which end at 2.24 to 3.19 Å). Those atoms are each site's nearest before the swap, and needn't be so afterwards. The distances that shorten by 0.4 Å or more, to under 3.6 Å, are 2 Cr–P from 3.05 to 2.46 Å and 2 P–P from 3.78 to 3.21 Å. In all, 1 P and 1 Cr move by 0.7 to 0.8 Å.", "The exchanged atoms' moments: Cr +2.2 μB, against +0.0 on its own site. Each is counted in a sphere whose size follows the atom's shortest bond, so part of a change can come from that. It has a moment of 1.91 μB.", "A learned potential (PET-OMat) gave DFT its first guesses, and found no other low minimum by pushing the atoms around this pair, leaving aside any in which it goes back. Also relaxed: Cr–P1 (2.34 Å), 0.01 eV higher; Cr–P1 (2.33 Å) from its first guess, 0.08 eV higher; Cr–P1 (2.33 Å) from a pushed guess, 0.25 eV higher; Cr–P2 (2.45 Å), 0.27 eV higher; Cr–P2 (2.43 Å), 0.28 eV higher. Part of that comparison is only on the relaxation's coarser k-points. The relaxation kept any symmetry that the pair has, which may be all that stops its atoms from going back.", "The remaining notes are on the crystal's structure and ground state.", "Another structure of this formula, one built by analogy with a form of CrSb₂, in space group Pnnm, lies 68 meV per atom below the crystal."]}, "run_times": {"this_property": ["The learned potential PET-OMat, relaxations of a supercell with an antisite pair (60 atoms, 5 defect positions): 56 s on 16 vCPUs (Intel Xeon).", "r²SCAN relaxation in a fixed cell, 13 runs (60 atoms, 3×3×3 k-mesh): from 50 s (6 steps) to 4.7 min (spin-polarised, 9 steps) on 16 vCPUs, summing to 31 min.", "r²SCAN single point, 12 runs: from 21 s (6 atoms, 2,160 k-points) to 15 min (60 atoms, 216 k-points, spin-polarised) on 16 vCPUs, summing to 44 min.", "r²SCAN single point (6 atoms, 270 k-points): 11 s on 4 vCPUs (Intel Xeon).", "Together these used 20 vCPU-hours.", "Its runs, timed or not, include those on the perfect crystal."]}}